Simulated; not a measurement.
{"formula": "Ta3SeIBr6", "space_group": "P3m1", "property": "orbital make-up of the electronic states", "method": {"name": "r²SCAN+rVV10, with Löwdin's projections of the states", "program": "our DFT code", "known_error": "In our tests on 61 crystals, our DFT code and VASP agreed within 0.05 eV on a centre and 1 point on a share nine times in ten, but another choice of orbitals often changes a share by 10 to 60% of itself, and typically moves a centre by 0.1 eV, or by 0.3 for an early metal's d and 0.7 for a metal's p."}, "notes": ["Our DFT code projects the states on free atoms' orbitals, made orthogonal by Löwdin's method, and our own script averages over energy, so counts and shares are approximate.", "A shell's centre is the mean energy of the middle 80% of its filled states, over all its element's atoms, and its marks are the means around their 10% and 90% points. Its count includes its share of the bonds, so a formally empty shell has one too.", "Energies are from the valence-band top, and states are counted down to −17 eV. A shell may have gaps between its marks, so its centre is a mean and needn't be a level. Weight in a distant band can pull a mark far out, and the centre too.", "The shares of the highest filled and the lowest empty state are means over any states that are degenerate with them. Those within 0.3 eV can differ, since a flatter band nearby can outweigh that state.", "The rest of the states lies in shells that aren't named, such as most elements' outer s, or in no orbital, as between the atoms. Most metals' empty p shells aren't projected on, so their neighbours' counts and shares take in part of that weight.", "These states are calculated without spin–orbit coupling, which would split Br 4p, I 5p, Se 4p and Ta 5d."], "caution": "The crystal's structure or ground state is in some doubt; see the notes after the results.", "values": {"filled_shells": {"Ta 5d": {"electrons_per_atom": 3.9, "centre_eV": -2.64, "lower_mark_eV": null, "upper_mark_eV": -0.1}, "Se 4p": {"electrons_per_atom": 4.3, "centre_eV": -3.02, "lower_mark_eV": -5.1, "upper_mark_eV": -1.2}, "I 5p": {"electrons_per_atom": 5.2, "centre_eV": -3.18, "lower_mark_eV": -5.6, "upper_mark_eV": -1.9}, "Br 4p": {"electrons_per_atom": 5.2, "centre_eV": -3.96, "lower_mark_eV": -5.8, "upper_mark_eV": -2.1}}, "shares_within_0.3_eV_of_the_valence_band_top_percent": {"Ta 5d": 81, "Br 4p": 9, "Se 4p": 5, "I 5p": 1, "the rest": 3}, "shares_within_0.3_eV_of_the_conduction_band_bottom_percent": {"Ta 5d": 71, "Br 4p": 23, "Se 4p": 2, "the rest": 4}, "shares_of_the_highest_filled_state_percent": {"Ta 5d": 79, "Br 4p": 11, "Se 4p": 5, "I 5p": 2, "the rest": 3}, "shares_of_the_lowest_empty_state_percent": {"Ta 5d": 72, "Br 4p": 23, "Se 4p": 1, "the rest": 4}}, "structure": {"cell": {"a": 7.191, "c": 6.487}, "sites": [["Ta", "3d", 0.133, 0.867, 0], ["Se", "1a", 0, 0, 0.294], ["I", "1b", "1/3", "2/3", 0.753], ["Br", "3d", 0.501, 0.499, 0.2149], ["Br", "3d", 0.8322, 0.1678, 0.7409]], "relaxed_in": "r²SCAN+rVV10", "starting_structure": "a calculated one, made by putting other elements into a structure from the Materials Project or the Crystallography Open Database and relaxing it with the learned potential PET-OMat"}, "ground_state": {"method": "r²SCAN+rVV10", "program": "our DFT code", "energy_above_hull_meV_per_atom": 2, "magnetic_order": "none"}, "notes_on_the_results": {"notes": ["Part of Ta 5d lies far down, among the s bands, which pull its lower mark down to −8.2 eV, so that isn't given as a value.", "The remaining notes are on the crystal's structure and ground state.", "At its size, the gap in r²SCAN+rVV10 is typically 20 to 40% too narrow, by our tests, and can be under half the real one."]}, "run_times": {"this_property": ["Our DFT code, r²SCAN+rVV10 single point with density of states (11 atoms, 5×5×5 k-mesh, 9×9×9 k-mesh for the density of states): 50 s on 16 vCPUs (Intel Xeon)."]}}